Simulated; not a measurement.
{"formula": "InSe3", "space_group": "P1", "property": "relaxed structure and formation energy", "method": {"name": "r²SCAN+rVV10", "program": "dft", "known_error": "On layered crystals in our tests, it missed measured formation enthalpies by 0.08 eV per atom and volumes by 1.9% on average. Its competing phases and elements may have used any of our builds. Put on one zero, their energies agreed within 0.13 meV per atom in nine of ten, but about one magnetic run in fifty ended in another state."}, "notes": ["A learned potential took the relaxation's first steps, and DFT finished it. No distortion of lower symmetry was looked for, except any that an order of spins or orbitals brings, so the crystal may be unstable against one.", "The hull is built from a list of measured and predicted phases of these elements, in the same method. Most of those were relaxed by a learned potential and then loosely by DFT, which in a few left the potential's cell as it was.", "A label such as In1 counts that element's sites, in the structure's order.", "The formation energy is relative to fcc In and trigonal Se."], "caution": "Some of these results are doubtful; see the notes after them.", "values": {"formation_energy_eV_per_atom": -0.337, "energy_above_hull_meV_per_atom": 85, "cohesive_energy_eV_per_atom": 3.02, "band_gap_eV": 0.9, "gap_is_direct": false, "least_direct_gap_eV": 0.93, "density_g_per_cm3": 5.08, "volume_Å3_per_atom": 28.72, "magnetic_order": "none", "dimensions_of_bonding": 2, "is_polar": true, "nearest_neighbours_Å": {"Se–Se": 2.39, "In–Se": 2.56}, "neighbours": {"In1 and In2": "4 Se at 2.56 to 2.77 Å [InSe₄ tetrahedron, angles 100 to 120°; more Se from 3.51 Å]", "Se1": "1 Se at 2.42 Å and 1 In at 2.62 Å (Se–Se–In 88°)", "Se2": "2 Se at 2.39 and 2.40 Å (97° apart)", "Se3": "2 Se at 2.39 and 3.06 Å and 1 In at 2.59 Å", "Se4": "2 In at 2.56 Å (106° apart) and 1 Se at 3.06 Å", "Se5": "3 In (1 at 2.62, 1 at 2.66 and 1 at 2.71 Å)", "Se6": "2 Se at 2.40 and 2.42 Å (103° apart) and 1 In at 2.77 Å"}, "shortest_distances_of_other_pairs_Å": {"In–In": 3.89}, "lowest_mixture_of_other_formulas": [{"formula": "In2Se3", "space_group": "I4_1/amd", "share_of_atoms": 0.625, "formation_energy_eV_per_atom": -0.674, "structure_is_by_analogy": true}, {"formula": "Se", "share_of_atoms": 0.375}], "energy_above_that_mixture_meV_per_atom": 85}, "structure": {"cell": {"a": 4.102, "b": 7.622, "c": 8.078, "alpha": 67.22, "beta": 84, "gamma": 81}, "sites": [["In", "1a", 0, 0, 0], ["In", "1a", 0.4339, 0.4613, 0.7293], ["Se", "1a", 0.2597, 0.8247, 0.5396], ["Se", "1a", 0.4144, 0.5359, 0.2465], ["Se", "1a", 0.4706, 0.2672, 0.5252], ["Se", "1a", 0.5559, 0.9015, 0.8641], ["Se", "1a", 0.9059, 0.3609, 0.9621], ["Se", "1a", 0.9793, 0.7258, 0.347]], "relaxed_in": "r²SCAN+rVV10", "before_relaxation": {"source": "a calculated one from the Alexandria database", "space_group": "P1", "cell": {"a": 4.162, "b": 7.999, "c": 8.277, "alpha": 65.7, "beta": 84.68, "gamma": 81.7}, "sites": [["In", "1a", 0, 0, 0], ["In", "1a", 0.4349, 0.4506, 0.7338], ["Se", "1a", 0.2902, 0.808, 0.5426], ["Se", "1a", 0.4302, 0.5449, 0.2492], ["Se", "1a", 0.4711, 0.2739, 0.5273], ["Se", "1a", 0.5484, 0.9159, 0.8592], ["Se", "1a", 0.9123, 0.3489, 0.9652], ["Se", "1a", 0.9973, 0.7228, 0.3481]]}}, "notes_on_the_results": {"notes": ["Through its 4 Se, each In shares corners with 4 In (In–Se–In 95 to 106°).", "The strongest bonds, judged by their lengths, form layers, and the shortest contact between those is Se–Se at 3.28 Å.", "Another structure of this formula, one from Alexandria in space group P1 too but with its atoms arranged differently, lies 22 meV per atom below the crystal. That structure has a formation energy of −0.358 eV per atom and 29.0 Å³ per atom, and is listed with 8 atoms in its primitive cell. On its own mesh of k-points, that structure's gap is 1.0 eV in r²SCAN+rVV10.", "No moments survive from a start with parallel spins.", "The band gap is indirect, from a point near k = (0.03, −0.11, 0.33) to the zone-boundary point k = (0, 0, 0.5). At their nearest, the two edges' k-points lie 0.15 Å⁻¹ apart. The least direct gap lies at the zone-boundary point k = (0, 0, 0.5). Here k is in the reciprocal axes of the conventional cell.", "At its size, the gap in r²SCAN+rVV10 is typically 20 to 40% too narrow, by our tests, and can be under half the real one."]}, "run_times": {"relaxation_and_ground_state": ["The learned potential PET-MAD, first guess at the structure, which DFT may not use (8 atoms): 15 s on 4 vCPUs (AMD EPYC).", "r²SCAN+rVV10 single point (8 atoms, 48 k-points, spin-polarised): 54 s on 4 vCPUs (AMD EPYC).", "r²SCAN+rVV10 relaxation, 2 runs (8 atoms): 24 s (180 k-points, 4 steps) and 33 s (84 k-points, 11 steps) on 16 vCPUs (AMD EPYC).", "r²SCAN+rVV10 single point with band energies, 2 runs (8 atoms, 96 k-points): 11 s (bands at 22 k-points) and 22 s (bands at 298 k-points) on 16 vCPUs (AMD EPYC).", "Together these used 29 vCPU-minutes."]}}